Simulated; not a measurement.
{"formula": "ZnPdF6", "space_group": "R-3", "property": "point defect", "of": {"defect": "Zn vacancy"}, "method": {"name": "HSE06 supercell at one k-point, with the atoms held where r²SCAN left them after a search in PBEsol, and corrected for its size", "program": "VASP 6.6.1, with our DFT code for the band gap and the permittivities, and pydefect 0.10.1 for the correction"}, "notes": ["Charges from +2 to −2 were calculated, in a supercell of 64 atoms whose images lie 9.9 Å apart. There, at one mean-value k-point, away from Γ, VASP relaxed 28 defect structures with PBEsol, and then, with r²SCAN, the best at each charge that the defect held. A relaxation stops, often at its first step in the second functional, once it is predicted to gain under 4 meV more in the first or 8 meV in the second, and that gain is counted. One that runs out of steps may have up to 50 meV left. The size correction (after Kumagai and Oba) uses a static permittivity of 6.0 to 7.0 by axis.", "Each charge's spin was chosen at a k-point that splits degenerate levels, and in PBEsol unless another came close there, so a higher one may be the true one.", "In such a compound of Pd, HSE06's gap may be too wide as well as too narrow, and the levels' depths err with it.", "The remaining notes are on the crystal's structure and ground state.", "In our tests on compounds of Rh, Ir, Pd, Pt or Au with oxygen or a halogen, the gap in r²SCAN was typically 30 to 50% narrower than HSE06's, which may itself be too wide."], "caution": "Some of these results are doubtful; see the notes after them.", "structure": {"cell": {"a": 4.954, "c": 13.646}, "sites": [["Zn", "3a", 0, 0, 0], ["Pd", "3b", 0, 0, 0.5], ["F", "18f", 0.0102, 0.3594, 0.2485]], "relaxed_in": "r²SCAN", "starting_structure": "a measured one from the Crystallography Open Database"}, "values": {"host_band_gap_eV": 3.87, "stable_charges": [0, -1, -2], "further_charges_may_be_stable": true, "transition_levels": [{"charges": "0/-1", "above_valence_band_eV": 0.91, "below_conduction_band_eV": 2.96}, {"charges": "-1/-2", "above_valence_band_eV": null, "below_conduction_band_eV": null}]}, "ground_state": {"method": "r²SCAN", "program": "our DFT code", "energy_above_hull_meV_per_atom": 0, "magnetic_order": "none"}, "notes_on_the_results": {"notes": ["VASP then ran HSE06 on five of the defect's structures and on the perfect cell, with the atoms held. Those are the states that were stable in r²SCAN or might become so, and the hybrid hasn't tested any other charge. The valence-band top is the perfect cell's highest level, moved by r²SCAN's step from its k-point to the true top, and the gap of 3.9 eV is HSE06's by our DFT code.", "A charge of +1 isn't counted, since its last carriers may belong to the host, and stay near the defect only in so small a cell. But it may be a real state of the defect.", "A hybrid can put a charge's structures and spins in another order than r²SCAN does, and tends to favour bonds between anions. So any other one that r²SCAN had relaxed was to be repeated too, if by r²SCAN's differences of energy it would come within 0.2 eV of being stable in HSE06, within 0.5 eV at a charge that HSE06 hadn't yet run, or within 0.8 eV where it has more such bonds than r²SCAN's choice. None came so near.", "As the Fermi level rises through the gap, the defect's charge seems to go from +1 to 0, then −1, then −2. (+1/0) isn't settled, and came out 0.35 eV above the valence-band top and 3.52 eV below the conduction-band bottom. (0/−1) lies 0.91 eV above the valence-band top and 2.96 eV below the conduction-band bottom.", "At a charge of −2, its 6 nearest F (at first 2.01 Å away) move about 0.05 Å outwards. At a charge of −1, with one unpaired electron and 49% of the atoms' spin on one F and one Pd, its 6 nearest F (at first 2.01 Å away) move about 0.05 Å outwards. At a charge of 0, with two unpaired electrons, its 6 nearest F (at first 2.01 Å away) move by under 0.05 Å on average. At a charge of +1, with three unpaired electrons, its 6 nearest F (at first 2.01 Å away) move by under 0.05 Å on average.", "At a charge of −1, HSE06 leaves a force of 0.7 eV/Å, net of any in the perfect cell, on an atom, so that state might gain up to some tenths of an eV by relaxing.", "At a charge of +2 at least one starting structure didn't settle, or rearranged the whole cell, and is left out. At a charge of 0 or above, the vacancy's holes can bond the anions around it in many ways. So further starting structures brought those anions together, or moved one towards the empty site. The most promising new structures, if any, were also relaxed in r²SCAN, and count where it finds them clearly lower. A still lower one isn't ruled out. This method has missed carriers that trap themselves on low-spin Co in its oxides, so it may miss one on Pd here, and a level near a band edge may in truth be deeper.", "At one or more charges, the potentials at the distant atoms, on which the correction for the supercell's size is aligned, disagree among themselves. So that correction is unusually uncertain there, and the values that it's likeliest to spoil aren't given."], "on_the_method": {"known_error": "This sort of defect wasn't checked systematically, but donors' levels deeper than 0.1 eV were 0.3 eV from measured ones on average, and anion vacancies' 0.5 eV."}}, "run_times": {"this_property": ["Our DFT code, r²SCAN single point (8 atoms, 100 k-points): 5 s on 4 vCPUs (AMD EPYC).", "Our DFT code, HSE06 single point with band energies (8 atoms, 100 k-points, bands at 1 k-point): 22 s on 16 vCPUs (AMD EPYC).", "Our DFT code, r²SCAN single point with band energies (8 atoms, 6×6×6 k-mesh, bands at 4 k-points): 6 s on 4 vCPUs (AMD EPYC).", "Our DFT code, r²SCAN DFPT Γ-point phonons, permittivity and Born charges with their ground state (8 atoms, 196 k-points, further k-points of its own for the field's response): 17 s on 16 vCPUs (AMD EPYC).", "pydefect, finite-size charge corrections, 35 runs: 2 to 3 s each on 4 vCPUs, summing to 84 s.", "Its runs, timed or not, include those on the perfect crystal, and the semilocal search for the defect's structures."]}}